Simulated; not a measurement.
{"formula": "MgMn3I8", "space_group": "R-3m", "property": "magnetic ordering temperature, exchange couplings and magnons", "method": {"name": "r²SCAN+U+rVV10 (U = 1.7 eV on Mn) fit to collinear orders' energies, with a classical Monte Carlo", "program": "The DFT code and UppASD 6.0.2", "known_error": "On oxides and fluorides with a U it was mostly too low, and came within a quarter of the measured ordering temperature for 7 of 9 in our first test but only 1 of 11 in a second, where it gave 0.1 to 2 times the measured one, and it was far too high for a ferromagnetic iodide."}, "notes": ["These values belong to the calculated collinear order, which may well not be the real one, and another order would have others.", "The couplings are from the energies of collinear orders, with the relaxed crystal held. 14 runs were made, in cells of up to 24 atoms. The k-meshes have 12 to 24 points.", "The model leaves out anisotropy, which can hold a collinear order against a small gain.", "The Curie–Weiss temperature is much rougher than an ordering temperature, and can have the wrong sign where couplings compete.", "A coupling's neighbours are the number of such pairs that an atom of its first site has, on average.", "With the same couplings, quantum spins S would have mean-field and Curie–Weiss temperatures (S + 1)/S times as large as these classical ones.", "With a U the couplings and magnons may still be too strong. Classical spins order too low, which can hide that in the temperature.", "The values leave out spin–orbit coupling.", "The remaining notes are on the crystal's structure and ground state.", "In our tests on five chlorides and bromides, the gap in r²SCAN with a U was up to 1.5 eV too narrow.", "With spin–orbit coupling a gap in r²SCAN+U+rVV10 is usually too narrow, so it needn't be nearer the real one than the gap without.", "r²SCAN+U+rVV10 can choose the wrong magnetic order, or give one to a crystal that really has none."], "caution": "Some of these results are doubtful; see the notes after them.", "structure": {"cell": {"a": 8.292, "c": 20.612}, "sites": [["Mg", "3a", 0, 0, 0], ["Mn", "9e", 0.5, 0, 0], ["I", "6c", 0, 0, 0.2525], ["I", "18h", 0.1666, 0.8334, 0.5857]], "relaxed_in": "r²SCAN+U+rVV10 (U = 1.7 eV on Mn)", "starting_structure": "a calculated one from the Alexandria database"}, "values": {"neel_temperature_K": null, "mean_field_temperature_K": null, "curie_weiss_temperature_K": -1.3, "model_keeps_the_order": false, "magnon_bandwidth_meV": null, "mean_spins_with_what_they_induce_μB": {"Mn": 5.0}, "chief_couplings": [{"pair": "Mn–Mn", "distance_Å": 4.15, "neighbours": 4, "spins": "parallel", "J_meV": 0.84}, {"pair": "Mn–Mn", "distance_Å": 7.18, "neighbours": 4, "spins": "parallel", "J_meV": -0.09}, {"pair": "Mn–Mn", "distance_Å": 7.28, "neighbours": 4, "spins": "opposed", "J_meV": -0.08}, {"pair": "Mn–Mn", "distance_Å": 8.29, "neighbours": 4, "spins": "parallel", "J_meV": -0.36}, {"pair": "Mn–Mn", "distance_Å": 8.29, "neighbours": 2, "spins": "parallel", "J_meV": -0.28}, {"pair": "Mn–Mn", "distance_Å": 8.37, "neighbours": 2, "spins": "opposed", "J_meV": -0.17}, {"pair": "Mn–Mn", "distance_Å": 8.37, "neighbours": 4, "spins": "opposed", "J_meV": -0.16}]}, "ground_state": {"method": "r²SCAN+U+rVV10", "program": "dft", "energy_above_hull_meV_per_atom": 0, "magnetic_order": "antiferromagnetic"}, "notes_on_the_results": {"notes": ["They are fitted to E = −Σ J e·e over pairs of unit vectors, so a positive J favours parallel spins. There are 7 couplings, out to 8.4 Å, which take in those of longer bonds. The fit misses the energies by 0.08 meV per spin, where those energies span 3.1 meV per spin. So large a misfit could hide weak couplings that matter, so the results are rough.", "All of one atom's couplings add up to: Mn +2.27 meV. In such a sum each counts as positive where it favours this order. In the model, parallel spins lie 1.3 meV per spin above this order, with the structure held.", "Cooled in UppASD, the model ends in a spiral or canted state, 0.39 meV per spin below this order. That gain is 25.4% of the cooled state's energy. In that state the Mn–Mn pairs at 4.15 Å that are parallel in this order have a mean cosine of +0.61, and the Mn–Mn pairs at 8.29 Å that are parallel in this order have a mean cosine of −0.13.", "In a classical Monte Carlo (UppASD) the cooled state orders at 4.1 K, against 12 K in mean field. Since that state isn't the collinear order that was calculated, neither of its temperatures is given as a value.", "The remaining notes are on the crystal's structure and ground state.", "The crystal's relaxation began in space group C2/m with 12 atoms in the primitive cell, and ended within 0.03 Å of the higher symmetry of space group R-3m.", "The ground state's band edges weren't searched for again with spin–orbit coupling, so its gap with that may be too wide."]}, "run_times": {"this_property": ["r²SCAN+U+rVV10 single point, 13 runs (spin-polarised): from 7 s (12 atoms, 24 k-points) to 46 s (24 atoms, 15 k-points) on 16 vCPUs, summing to 3.6 min.", "r²SCAN+U+rVV10 single point (12 atoms, 24 k-points, spin-polarised): 23 s on 4 vCPUs (Intel Xeon).", "UppASD, classical Heisenberg Monte Carlo temperature scan with the model's ground state (6 spins and 72 couplings per cell, supercells of some thousands of spins): 40 s on 16 vCPUs (AMD EPYC).", "Together these used 70 vCPU-minutes."]}}